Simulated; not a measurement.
{"formula": "C20H11F2NO2", "space_group": "P-1", "property": "Bader charges", "method": {"name": "r²SCAN+rVV10, with Bader's analysis of the density", "program": "our DFT code", "known_error": "In our tests on over 100 crystals, our DFT code's and VASP's mean charges of an element differed by 0.01 e in the median, and by about 0.3 e at most, in perchlorates, where our DFT code's match a calculation with all the electrons."}, "notes": ["Sites are numbered by element in the order of the structure's list, and are given only where an element's atoms differ by 0.05 e or more.", "A Bader charge is not an oxidation state: in a salt it's usually smaller, and in an alloy it also counts how the atoms share the space.", "Our own script averages the atoms' charges, and gives any maximum of the density on a bond between two like atoms of a non-metal or metalloid to those atoms.", "The remaining notes are on the crystal's structure and ground state.", "In a crystal of molecules, the gap in r²SCAN+rVV10 was typically 35 to 45% narrower than by G₀W₀ in our tests."], "structure": {"cell": {"a": 7.961, "b": 8.352, "c": 11.691, "alpha": 72.29, "beta": 77.31, "gamma": 74.99}, "sites": [["C", "2i", 0.033, 0.0998, 0.1919], ["C", "2i", 0.0622, 0.9675, 0.293], ["C", "2i", 0.0683, 0.4525, 0.7002], ["C", "2i", 0.0689, 0.0512, 0.6029], ["C", "2i", 0.0941, 0.3201, 0.805], ["C", "2i", 0.1273, 0.7757, 0.8098], ["C", "2i", 0.1943, 0.4514, 0.598], ["C", "2i", 0.2255, 0.9354, 0.6008], ["C", "2i", 0.2426, 0.1882, 0.8069], ["C", "2i", 0.259, 0.7932, 0.7027], ["C", "2i", 0.2948, 0.5246, 0.9106], ["C", "2i", 0.3128, 0.3851, 0.0162], ["C", "2i", 0.3446, 0.3225, 0.5973], ["C", "2i", 0.3653, 0.1914, 0.703], ["C", "2i", 0.4149, 0.668, 0.7072], ["C", "2i", 0.403, 0.7407, 0.0795], ["C", "2i", 0.4137, 0.6079, 0.1823], ["C", "2i", 0.4358, 0.5286, 0.8095], ["C", "2i", 0.4354, 0.3141, 0.394], ["C", "2i", 0.4592, 0.2559, 0.0209], ["H", "2i", 0.0464, 0.4436, 0.3036], ["H", "2i", -0.0005, 0.3217, 0.8874], ["H", "2i", 0.0454, 0.1584, 0.5245], ["H", "2i", 0.1309, 0.1166, 0.1109], ["H", "2i", 0.1863, 0.8754, 0.2945], ["H", "2i", 0.2058, 0.3852, 0.0916], ["H", "2i", 0.2645, 0.0842, 0.8877], ["H", "2i", 0.2865, 0.843, 0.0741], ["H", "2i", 0.3235, 0.9513, 0.5199], ["H", "2i", 0.3067, 0.6048, 0.2581], ["H", "2i", 0.4706, 0.151, 0.1026], ["O", "2i", 0.2955, 0.292, 0.3863], ["O", "2i", 0.4764, 0.3264, 0.4979], ["N", "2i", 0.1478, 0.6466, 0.9103], ["F", "2i", 0.1751, 0.5782, 0.4957], ["F", "2i", 0.51, 0.0655, 0.7011]], "relaxed_in": "r²SCAN+rVV10", "starting_structure": "a measured one from the Crystallography Open Database"}, "values": {"mean_charges_e": {"C": 0.21, "H": 0.08, "O": -1.18, "N": -1.27, "F": -0.69}, "charges_of_unlike_sites_e": {"C1": -0.04, "C2": -0.03, "C3": 0.02, "C4": -0.01, "C5": -0.01, "C6": 0.57, "C7": 0.54, "C8": -0.03, "C9": 0.03, "C10": 0.0, "C11": 0.58, "C12": -0.02, "C13": 0.55, "C14": 0.53, "C15": -0.03, "C16": -0.03, "C17": -0.03, "C18": 0.01, "C19": 1.62, "C20": -0.04, "H1": 0.12, "H2": 0.12, "H3": 0.09, "H4": 0.06, "H5": 0.06, "H6": 0.08, "H7": 0.06, "H8": 0.04, "H9": 0.07, "H10": 0.06, "H11": 0.06}, "mean_basin_volumes_Å3": {"C": 9.9, "H": 6.6, "O": 15.6, "N": 15.7, "F": 15.8}}, "ground_state": {"method": "r²SCAN+rVV10", "program": "our DFT code", "energy_above_hull_meV_per_atom": 292, "magnetic_order": "none"}, "notes_on_the_results": {"notes": ["The remaining notes are on the crystal's structure and ground state.", "Its volume ends 7% smaller and its cell's b ends 8% shorter than in the measured structure from which it began. The calculation leaves out thermal and zero-point expansion."]}, "run_times": {"this_property": ["Our DFT code, r²SCAN+rVV10 single point with Bader charges (72 atoms, 60 k-points): 35 s on 16 vCPUs (AMD EPYC)."]}}